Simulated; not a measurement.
{"formula": "LaRhTe", "space_group": "F-43m", "property": "band gap under pressure", "method": {"name": "r²SCAN+rVV10, from cells of slightly less and more volume with the shape and atoms relaxed, at 0 K", "program": "dft", "known_error": "In our tests of r²SCAN on nine mostly stiff crystals without moments, the gap's dE/d ln V was on average 1.0 eV from the measured one and its dE/dP 7 meV per GPa, though a soft crystal's error per GPa can be many times that."}, "notes": ["The slopes leave out spin–orbit coupling, which can change them.", "The remaining notes are on the crystal's structure and ground state.", "Without spin–orbit coupling, a narrow gap in r²SCAN+rVV10 of a compound of Sb, Te, Hg or Tl can be too wide as well as too narrow."], "caution": "Some of these results are doubtful; see the notes after them.", "values": {"gap_slope_with_pressure_meV_per_GPa": 0.5, "gap_slope_with_log_volume_eV": -0.05, "least_direct_gap_slope_with_log_volume_eV": null, "hydrostatic_bulk_modulus_GPa": 96.7}, "structure": {"cell": {"a": 6.71}, "sites": [["La", "4a", 0, 0, 0], ["Rh", "4c", 0.25, 0.25, 0.25], ["Te", "4b", 0.5, 0.5, 0.5]], "relaxed_in": "r²SCAN+rVV10", "starting_structure": "a calculated one from the Alexandria database"}, "ground_state": {"method": "r²SCAN+rVV10", "program": "dft", "energy_above_hull_meV_per_atom": 40, "band_gap_eV": 0.9, "band_gap_with_spin_orbit_eV": 0.84, "magnetic_order": "none"}, "notes_on_the_results": {"notes": ["With 2% less and more volume (steps of 0.02 in ln V), and the shape and atoms relaxed, the pressure changes by +2.03 and −1.84 GPa, which is a bulk modulus of 96.7 GPa.", "The r²SCAN+rVV10 gap changes by +1 meV when squeezed and by −1 meV when stretched, so dE/d ln V is −0.05 eV and dE/dP is 0.5 meV per GPa.", "The least direct gap changes by +1 meV when squeezed and by −33 meV when stretched. Those make no single slope. The squeezed side alone gives a dE/d ln V of −0.07 eV and the stretched side −1.65, and neither counts as a result.", "A slope of under 1 eV in the volume is within the method's error, so even its sign is unsure.", "The remaining notes are on the crystal's structure and ground state.", "Another structure of this formula, one from Alexandria in space group P-6m2, lies 18 meV per atom below the crystal."]}, "run_times": {"this_property": ["r²SCAN+rVV10 relaxation in a fixed cell, 3 runs (3 atoms, 8×8×8 k-mesh, 1 step): 6 to 7 s each on 4 vCPUs (AMD EPYC), summing to 19 s.", "r²SCAN+rVV10 single point with band energies, 3 runs (3 atoms, 7×7×7 k-mesh, bands at 22 k-points): 4 to 5 s each on 4 vCPUs (AMD EPYC), summing to 13 s.", "Together these used 2.1 vCPU-minutes."]}}